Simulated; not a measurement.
{"formula": "C21H23NO5S", "space_group": "P1", "property": "refractive index and optical absorption", "method": {"name": "r²SCAN+rVV10 by independent particles, moved to HSE06's gap, without excitons, local fields, phonons or spin–orbit coupling", "program": "dft", "known_error": "In our tests on three crystals of molecules or rare-gas atoms the refractive index was 6 to 9% too high, partly because their relaxed cells are denser than the measured ones."}, "notes": ["Local fields, which are strong in a molecule or a molecular ion, would lower the index most along its bonds, and can halve the birefringence, though they hardly changed a carbonate's.", "The onsets rest on HSE06's gap, which is too narrow in such crystals, and leave out excitons, which lower a real edge and so take back much of that error, or reverse it. In our two tests, that gap lay 0.3 and 0.4 eV above the measured edge of absorption.", "Coordinates of k are in the reciprocal axes of the conventional cell.", "The remaining notes are on the crystal's structure and ground state.", "In a crystal of molecules, the gap in r²SCAN+rVV10 was typically 35 to 45% narrower than by G₀W₀ in our tests."], "structure": {"cell": {"a": 5.555, "b": 9.384, "c": 10.768, "alpha": 112.1, "beta": 97.53, "gamma": 104.64}, "sites": [["C", "1a", 0, 0, 0], ["C", "1a", 0.0095, 0.7587, 0.7593], ["C", "1a", 0.0002, 0.3363, 0.741], ["C", "1a", 0.0752, 0.7058, 0.532], ["C", "1a", 0.0936, 0.2794, 0.1884], ["C", "1a", 0.0934, 0.1037, 0.1569], ["C", "1a", 0.1742, 0.7744, 0.6746], ["C", "1a", 0.2661, 0.5417, 0.1777], ["C", "1a", 0.275, 0.3837, 0.1438], ["C", "1a", 0.4284, 0.6469, 0.1393], ["C", "1a", 0.451, 0.3327, 0.0705], ["C", "1a", 0.5086, 0.1264, 0.4174], ["C", "1a", 0.5544, 0.1564, 0.705], ["C", "1a", 0.6031, 0.595, 0.0665], ["C", "1a", 0.6149, 0.4392, 0.0333], ["C", "1a", 0.6509, 0.6042, 0.5595], ["C", "1a", 0.7478, 0.6726, 0.7023], ["C", "1a", 0.7785, 0.1852, 0.6409], ["C", "1a", 0.8139, 0.6214, 0.4746], ["C", "1a", 0.864, 0.0369, 0.5868], ["C", "1a", 0.9121, 0.0283, 0.2262], ["H", "1a", 0.0797, 0.3168, 0.8293], ["H", "1a", 0.1522, 0.3626, 0.6901], ["H", "1a", 0.1286, 0.5794, 0.2339], ["H", "1a", 0.2028, 0.7216, 0.4667], ["H", "1a", 0.3772, 0.8416, 0.7207], ["H", "1a", 0.4194, 0.7687, 0.1675], ["H", "1a", 0.3955, 0.0494, 0.6324], ["H", "1a", 0.4649, 0.2123, 0.0445], ["H", "1a", 0.4476, 0.5365, 0.5145], ["H", "1a", 0.4885, 0.2618, 0.7372], ["H", "1a", 0.6345, 0.2858, 0.3365], ["H", "1a", 0.6167, 0.1369, 0.7959], ["H", "1a", 0.6217, 0.6597, 0.769], ["H", "1a", 0.7322, 0.6761, 0.0359], ["H", "1a", 0.7541, 0.4008, 0.9789], ["H", "1a", 0.7046, 0.9293, 0.5147], ["H", "1a", 0.714, 0.0094, 0.1789], ["H", "1a", 0.7375, 0.5689, 0.3633], ["H", "1a", 0.9366, 0.9136, 0.2167], ["H", "1a", 0.9376, 0.0142, 0.6742], ["H", "1a", 0.9353, 0.4419, 0.7785], ["H", "1a", 0.9592, 0.1106, 0.3358], ["H", "1a", 1.0171, 0.0564, 0.5349], ["O", "1a", 0.3472, 0.0998, 0.196], ["O", "1a", 0.3795, 0.9891, 0.3917], ["O", "1a", 0.704, 0.2297, 0.5265], ["O", "1a", 0.8346, 0.0187, 0.929], ["O", "1a", 0.9405, 0.3283, 0.2493], ["N", "1a", 0.4676, 0.2083, 0.3357], ["S", "1a", 0.1481, 0.8474, 0.9397]], "relaxed_in": "r²SCAN+rVV10", "starting_structure": "a measured one from the Crystallography Open Database"}, "values": {"refractive_index_at_long_wavelengths": 1.71, "electronic_permittivity": 2.93, "refractive_index_at_589_nm": 1.75, "refractive_index_at_589_nm_by_polarisation": {"at 48° from b": 1.69, "at 42° from b": 1.74, "at 41° from a": 1.82}, "birefringence_at_long_wavelengths": 0.106, "birefringence_at_589_nm": 0.126, "abbe_number": 25, "onset_of_direct_absorption_at_1_per_μm_eV": 4.08, "onset_above_band_gap_eV": 0.02, "onset_of_direct_absorption_at_10_per_μm_eV": 4.56, "direct_absorption_at_589_nm_per_μm": 0, "efficiency_of_an_ideal_solar_cell_0.5_μm_thick_by_direct_absorption_percent": 0.0}, "ground_state": {"method": "r²SCAN+rVV10", "program": "dft", "energy_above_hull_meV_per_atom": 218, "magnetic_order": "none"}, "notes_on_the_results": {"notes": ["Every transition is moved up by 0.90 eV, which makes the least direct gap 4.08 eV, as in HSE06. That is also its band gap, to within 0.02 eV.", "The transition across r²SCAN+rVV10's least direct gap, at the zone-boundary point k = (0.5, 0, −0.5), is weak: its Kane energy 2|p|²/m is 0.17 eV, as a mean over polarisations. The first transition at that point whose mean Kane energy is 1 eV or more lies 0.70 eV higher.", "Some polarisation reaches 1 per μm at 4.08 eV, and at 4.58 eV all of them do, a spread of 0.50 eV. The first polarisation lies at 53° from a and the last at 48° from c, 71° apart.", "Up to 11 eV, the mean ε₂, smoothed by 0.1 eV, has peaks of 2.3 at 5.0 eV, 3.0 at 6.2 eV, 1.4 at 7.1 eV and 1.6 at 8.4 eV."]}, "run_times": {"this_property": ["HSE06 single point with band energies (51 atoms, 12 k-points, bands at 5 k-points): 36 s on 16 vCPUs (AMD EPYC).", "r²SCAN+rVV10 single point with independent-particle optics (51 atoms, 45 k-points, 194 bands, k·p interpolation between the k-points): 59 s on 16 vCPUs (AMD EPYC).", "r²SCAN+rVV10 single point with independent-particle optics (51 atoms, 45 k-points, 1 k-point for the optics, 71 empty bands): 50 s on 16 vCPUs (Intel Xeon).", "Together these used 39 vCPU-minutes."]}}